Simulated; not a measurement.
{"formula": "C3H5NS2", "space_group": "P-1", "property": "lattice thermal conductivity", "of": {"temperature_K": 600}, "method": {"name": "the phonons' Boltzmann equation with three-phonon, four-phonon and isotope scattering, and wave-like tunnelling between branches, on forces from r²SCAN+rVV10", "program": "The DFT code, phono3py 4.13 and FourPhonon 1.3, with our own scripts for the force constants", "known_error": "In our tests near 300 K, some in PBEsol, crystals that were too anharmonic for this method or had imaginary modes came out at 0.3 to 4 times the measured value."}, "notes": ["An element's sites are numbered in the order in which the structure lists them.", "Wavevectors q are in the reciprocal axes of the conventional cell.", "The remaining notes are on the crystal's structure and ground state.", "In a crystal of molecules, the gap in r²SCAN+rVV10 was typically 35 to 45% narrower than by G₀W₀ in our tests."], "caution": "Some of these results are doubtful; see the notes after them.", "structure": {"cell": {"a": 5.376, "b": 6.393, "c": 7.531, "alpha": 84.6, "beta": 75.59, "gamma": 71.93}, "sites": [["C", "2i", 0.0727, 0.1558, 0.2299], ["C", "2i", 0.1089, 0.4611, 0.6996], ["C", "2i", 0.3083, 0.2408, 0.125], ["H", "2i", -0.002, 0.0821, 0.1367], ["H", "2i", 0.1354, 0.0308, 0.3324], ["H", "2i", 0.3132, 0.6819, 0.5929], ["H", "2i", 0.3544, 0.2138, 0.9781], ["H", "2i", 0.4876, 0.1643, 0.1778], ["N", "2i", 0.1425, 0.6589, 0.68], ["S", "2i", 0.2043, 0.536, 0.1621], ["S", "2i", 0.3307, 0.2275, 0.6079]], "relaxed_in": "r²SCAN+rVV10", "starting_structure": "a measured one from the Crystallography Open Database"}, "values": {"conductivity_W_per_m_K": null}, "ground_state": {"method": "r²SCAN+rVV10", "program": "dft", "energy_above_hull_meV_per_atom": 147, "magnetic_order": "none"}, "notes_on_the_results": {"notes": ["The conductivity isn't settled, since at 600 K the calculated widths of its phonons are on average 63.5% of their frequencies, counting none as over 100%, and we trust this perturbation theory only up to 8%. Without four-phonon scattering, whose calculated rates are unsure once they are so high, the mean width would be 16.7%. The fitted force constants give no imaginary phonon.", "Much of the heat would pass by tunnelling between modes, which this method overestimates in a crystal of weakly bound layers, chains or molecules. The solution itself came to 3.81 W/(m K), as a mean over directions. That and the figures below may be far off, and count as no values. In our tests, crystals that were too anharmonic mostly came out at 0.4 to 0.9 times their measured conductivities, but CuI at 4 times. The force constants were fitted to the forces in 142 randomly displaced supercells, with Born charges found by perturbation theory with r²SCAN.", "By direction, the solution came to 3.70 W/(m K) along a, 3.30 along b and 4.65 along c, and its principal values are 3.19, 3.30 and 4.94. The lowest lies 24° from the normal to b and c. The lowest isn't settled, since much of it is tunnelling between modes, which this method overestimates across weakly bound layers or chains. The middle principal value, 3.30, may be too high, since 100% of it is tunnelling between modes, which this method overestimates across weakly bound chains or molecules.", "The heat capacity is 2.41 MJ/(m³ K). In displacements as large as classical thermal motion's, the cubic forces are 19% of the harmonic ones. The strongest bonds set that figure, which says little of a loosely held atom. Over all the modes, most of which carry little heat, the phonons' widths are on average 63.5% of their frequencies, and would be 16.7% without four-phonon scattering. Four-phonon collisions make 77% of the scattering of those that carry the heat.", "Half of the heat is carried by phonons below 53 cm⁻¹, and nine tenths below 669, in a spectrum that reaches 3233 and whose widest gap runs from 1568 to 3019. Half is carried by free paths of over 0.16 nm, in modes that hold 1.5% of the heat capacity. Half is carried by phonons that are faster than 1.6 km/s, and half by those that live longer than 0.18 ps. These medians follow whichever modes still carry the heat, so more scattering can raise them.", "By frequency, in steps of 200 cm⁻¹ from zero, the shares of the heat are 56, 16, 17, 3, 1 and 4%, with 3% above 1200. By branch, counted from the lowest at each wavevector, the first 6 carry 9, 39, 3, 1, 1 and 0%, and the other 60 together 46%.", "These are the 8 modes with the largest shares of the heat on this mesh of 315 wavevectors, each with its number of equivalent wavevectors, its frequency, speed and lifetime, and their joint share: branch 2 at q = (0, 0, 1/5), ×2, 25 cm⁻¹, 3.1 km/s, 0.33 ps, 13.0%; branch 2 at q = (0, 1/7, 0), ×2, 17 cm⁻¹, 3.9 km/s, 0.18 ps, 9.0%; branch 2 at q = (1/9, 0, 0), ×2, 23 cm⁻¹, 3.6 km/s, 0.13 ps, 4.9%; branch 1 at q = (1/9, 0, 1/5), ×2, 11 cm⁻¹, 1.6 km/s, 0.30 ps, 2.9%; branch 2 at q = (0, 2/7, 0), ×2, 34 cm⁻¹, 3.5 km/s, 0.08 ps, 2.5%; branch 2 at q = (1/9, 1/7, 0), ×2, 18 cm⁻¹, 2.8 km/s, 0.10 ps, 2.4%; branch 1 at q = (1/9, −1/7, 0), ×2, 20 cm⁻¹, 2.4 km/s, 0.13 ps, 2.0%; branch 2 at q = (1/9, −1/7, 0), ×2, 26 cm⁻¹, 2.5 km/s, 0.06 ps, 0.9%. The modes nearest Γ also stand for the longer waves that the mesh misses, so their shares, and those of the lowest frequencies, depend on the mesh. The four-phonon rates are sampled at random, so the lifetime and share of a mode that is scattered mostly that way can be far off.", "It would be 5% higher without four-phonon scattering, the same with one isotope of each element, and the same by relaxation times, which treat every collision as resisting the flow. Tunnelling between modes gives 100% of it, or 3.8 W/(m K), which is left out of the shares of the heat above. In grains of 100 nm, whose walls scatter every phonon, it is 3.81 W/(m K), or 100% as much. That includes 3.8 W/(m K) of tunnelling, which was calculated again with the walls' scattering added to the modes' widths. Of the heat in those grains, tunnelling aside, half is carried below 53 cm⁻¹ and nine tenths below 670, and the lowest three branches carry 51%. Tunnelling isn't calculated again for the mean values without four-phonon scattering and with one isotope of each element, but is held at 3.8 W/(m K).", "By the fitted force constants, the lowest optical mode at Γ is 57 cm⁻¹, with 50% of its kinetic energy on S (42% on S1), 20% on H, 18% on N and 12% on C; and the lowest mode of the waves that double the cell, at q = (1/2, 0, 1/2), is 25 cm⁻¹, with 71% of its kinetic energy on S (57% on S1 and 14% on S2), 16% on C (14% on C1) and 12% on H. Under 40 cm⁻¹ the fit can be off by tens of cm⁻¹, and can hide a weak instability. A mode can be low because its atoms are heavy, so these shares needn't show which atom is held most loosely.", "At 600 K its phonons are strongly damped. Heat then also shifts their frequencies, which is left out, and can change the value by a third or more. The widths and the four-phonon share may be too high, and the conductivity too low, since the crystal has stiff bonds, with phonons up to 3233 cm⁻¹, and where such bonds swing, as in a molecular ion, this method can overstate four-phonon scattering. Hydrogen's zero-point motion is large, and its effect on the force constants is left out. In our test, r²SCAN gave LiH 1.5 times its measured conductivity, and NaH 3 times a pressed pellet's.", "In its harmonic spectrum, by frozen waves, a mode at Γ or on the zone's boundary is too soft, beside the calculation's noise, to be sure of its frequency or that it's real."]}, "run_times": {"this_property": ["Drawing of randomly displaced supercells: 4 s on 4 vCPUs (AMD EPYC).", "r²SCAN+rVV10 single point, 146 runs: from 4 s (88 atoms, 4 k-points) to 22 s (110 atoms, 2×2×2 k-mesh) on 16 vCPUs, summing to 23 min.", "r²SCAN DFPT permittivity and Born charges with their ground state (22 atoms, 48 k-points, further k-points of its own for the field's response): 10 s on 16 vCPUs (Intel Xeon).", "phono3py and FourPhonon, phonon Boltzmann transport with three-phonon scattering and randomly sampled four-phonon processes, after a fit of force constants to given forces (22 atoms, 315 three-phonon q-points): 19 min on 16 vCPUs (AMD EPYC).", "Together these used 11 vCPU-hours."]}}